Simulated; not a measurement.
{"formula": "ZrTiFe2", "space_group": "P4/mmm", "property": "magnetic ordering temperature, exchange couplings and magnons", "method": {"name": "r²SCAN linear response, with a classical Monte Carlo", "program": "The DFT code and UppASD 6.0.2"}, "notes": ["The spins are turned slightly, with all the electrons free to relax, and the energy is mapped on E = −Σ J e·e over pairs of unit vectors, so a positive J favours parallel spins.", "The Curie–Weiss temperature is much rougher than an ordering temperature, and can have the wrong sign where couplings compete.", "A coupling's neighbours are the number of such pairs that an atom of its first site has, on average.", "The remaining notes are on the crystal's structure and ground state.", "r²SCAN puts the magnetic metals Cr, Fe and Co too low in energy beside many of their compounds, so one that has been made can seem unstable, most of all where that element is among its competing phases.", "r²SCAN can give a metal moments that are too large, or that the real one lacks, and can choose the wrong order."], "caution": "Some of these results are doubtful; see the notes after them.", "values": {"curie_temperature_K": 994, "mean_field_temperature_K": 1270, "curie_weiss_temperature_K": 1270, "model_keeps_the_order": true, "magnon_bandwidth_meV": 573, "mean_spins_by_hirshfeld_partitioning_μB": {"Fe": 1.78}, "chief_couplings": [{"pair": "Fe–Fe", "distance_Å": 2.89, "neighbours": 1, "J_meV": 45.7}, {"pair": "Fe–Fe", "distance_Å": 3.12, "neighbours": 4, "J_meV": 43.3}, {"pair": "Fe–Fe", "distance_Å": 3.36, "neighbours": 1, "J_meV": 49.6}, {"pair": "Fe–Fe", "distance_Å": 4.25, "neighbours": 4, "J_meV": 3.1}, {"pair": "Fe–Fe", "distance_Å": 5.54, "neighbours": 4, "J_meV": -6.7}, {"pair": "Fe–Fe", "distance_Å": 6.23, "neighbours": 4, "J_meV": 11.9}, {"pair": "Fe–Fe", "distance_Å": 6.25, "neighbours": 2, "J_meV": 11.3}]}, "structure": {"cell": {"a": 3.116, "c": 6.255}, "sites": [["Zr", "1a", 0, 0, 0], ["Ti", "1b", 0, 0, 0.5], ["Fe", "2h", 0.5, 0.5, 0.2686]], "relaxed_in": "r²SCAN", "starting_structure": "a calculated one from the Alexandria database"}, "ground_state": {"method": "r²SCAN", "program": "dft", "energy_above_hull_meV_per_atom": 106, "magnetic_order": "ferrimagnetic"}, "notes_on_the_results": {"notes": ["In this calculation it is a metal. The moments on Zr (0.86 μB) and Ti (1.20 μB) count as induced, and not as spins. Induced moments are by Hirshfeld's partitioning. The spins of Fe are given the atoms' own moments, by Hirshfeld's partitioning, since the DFT code's figure for the moment that turns with each is much smaller, or of the other sign. The magnons depend on that choice, and are rough.", "All of one atom's couplings add up to: Fe +329 meV. The model fades them out between 12 and 24 Å, and each sum is of the faded ones, though the chief couplings are given whole.", "In the model this order is stable against every small turn, so no spiral, canting or other order lies lower.", "The magnons are from linear spin-wave theory without anisotropy, and the stiffness D of ħω = Dq² is 2290 meV Å², the geometric mean of three principal values that run from 2000 to 2500. That is an exchange stiffness A of 23 pJ/m. The stiffness is for the crystal's own net moment, which is 0.42 times the sum of the model's spins. With the two so far apart, neither stiffness is given as a value. The higher magnons would be broadened by the electrons' spin flips.", "The response is on a k-mesh of 1,600 points, with a smearing of 0.1 eV.", "A metal's distant couplings converge slowly. In our test on 142 metals of up to 16 atoms, by the force theorem, a k-mesh 1.5 times as fine, with the couplings faded out by 36 Å, changed the mean-field temperature by a median 1%. It changed those stiffnesses and magnon speeds that we would give as values by a median 3%, and one in ten by over 14%, and it reversed the order's stability against small turns in 9 of the metals."]}, "run_times": {"this_property": ["r²SCAN single point (4 atoms, 216 k-points, spin-polarised, light settings): 12 s on 4 vCPUs (Intel Xeon).", "r²SCAN single point with exchange couplings (4 atoms, 1,600 k-points, spin-polarised): 7.9 min on 4 vCPUs (Intel Xeon).", "UppASD, classical Heisenberg Monte Carlo temperature scan with the model's ground state and spin waves (2 spins and 1,902 couplings per cell, supercells of some thousands of spins): 6.9 min on 4 vCPUs (AMD EPYC).", "Together these used 60 vCPU-minutes."]}}